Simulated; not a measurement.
{"property": "binding energies and charge levels of a defect pair", "host": "zinc-blende ZnS", "formula": "ZnS", "space_group": "F-43m", "defect": "Al on a site of Zn next to a vacancy of S", "symbol": "Al_Zn–v_S", "method": "The defects' values and the gaps are calculated by DFT, and not measured. The main ones are the hybrid HSE06's, with r²SCAN's beside them where those were obtained. The program is the DFT code, a plane-wave PAW code, at 420 eV, with one mean-value k-point in each supercell. In every functional the cell is held at r²SCAN's lattice, and the host's sites and the distances between them are r²SCAN's. At each charge r²SCAN relaxed many starts in the small cell (sites, bonds made or broken, spins and random moves), and the best of those in the main cell. HSE06 then relaxed the best few at the charges that might be stable, with further starts where a carrier might settle on one atom. Charged cells have Kumagai and Oba's correction (Phys. Rev. B 89, 195205), by our own code, with the static permittivity. Band edges are the perfect crystal's in the same functional, a hybrid's from a coarse mesh plus r²SCAN's change to a fine one, and they aren't shifted to the measured gap. As a check of the size, r²SCAN's lowest structures were relaxed again in the large cell. There is no spin–orbit coupling, dispersion term or vibrational energy. Each run's spin is collinear and fixed. Open shells with no net spin were tried only on dangling bonds in a covalent crystal, or where some moments had turned over by themselves. Holes on separate anions were mostly tried only with parallel spins, so their net spin is undecided.", "known_error": "Against 60 measured levels of pairs, most of them in Si and none a deep one in an oxide, this method's HSE06 missed by 0.09 eV on average and by at most 0.42, so close levels or spins may be in the wrong order, and 14 of the 60 came out metastable or at or beyond a band's edge. Against 18 measured binding energies HSE06 missed by 0.21 eV on average and by at most 0.74, nearly always binding too strongly. Other functionals' values weren't checked against measurements. Levels in wide-gap oxides and nitrides are probably less sure, since they move with the share of exact exchange. The large cell moved about 95% of r²SCAN's levels and bindings by 0.09 eV or less, though it tends to move a layered host's further. Searching 61 defects again, with three times the random moves, found a lower state in HSE06 for 5 of them, by 0.2 to 0.5 eV, and at 7 of 183 stable charges.", "definitions": "The two parts are nearest neighbours of their kinds of site, and an interstitial lies beside its partner or on an atom beside it. A binding energy is the separate parts' energy less the pair's, so it's positive where they attract. At a fixed charge the parts share it in the cheapest way that their counted states allow, which may leave a hole (h⁺) or an electron (e⁻) to the crystal. At a given Fermi level each has its own stable charge, and electrons come and go at that level. A neutral defect is the lowest of its neutral state and its charged ones with their carriers given to the crystal, at the band's edge or self-trapped. Each charge has the lowest sites, shape and spin that were found for it, so a level may join states on unlike sites. Levels are thermodynamic. Stable charges, structures and unlabelled values are HSE06's. A level at or just beyond an edge is of a localised state, and may lie inside the real gap, above all where HSE06's is too narrow. Another functional's values are for the same charges, from its own valence band, and may lie outside its own gap. They're left out where no such state was obtained in it, or its lowest isn't counted. A state isn't counted if a carrier has over 30% of its weight spread on the far half of the atoms, so shallow, hydrogen-like levels are missing, and such a donor or acceptor shows as charged across the gap. Nor is one in which the host breaks down at an extreme charge, by joining its anions with more holes than the parts bring or by further atoms leaving their sites, though most that have a milder charge's shape do count, as do most pairs with v_O at +2. Such states weren't searched in full. A state's energy is its cell's less the perfect cell's, with its electrons exchanged at the valence band's top and no reservoir for its atoms. Its nearest atoms are in Å from its middle. An atom's moment is the spin in its share of the cell, which can be a neighbour's dangling bond's. A small v is a vacancy.", "notes_with_values_in_HSE06_unless_they_name_another_method": [], "band_gap_eV": {"HSE06": 3.37, "r2SCAN": 2.7}, "binding_energies": {"at_fixed_charge": [{"reaction": "Al_Zn(+1) + v_S(+2) → Al_Zn–v_S(+3)", "binding_eV": {"HSE06": -1.57, "r2SCAN": -1.51, "r2SCAN_in_the_large_cell": -1.5}}, {"reaction": "Al_Zn(+1) + v_S(0) → Al_Zn–v_S(+1)", "binding_eV": {"HSE06": -0.28, "r2SCAN": -0.25, "r2SCAN_in_the_large_cell": -0.26}}, {"reaction": "Al_Zn(+1) + v_S(-2) → Al_Zn–v_S(-1)", "binding_eV": {"HSE06": 0.91, "r2SCAN": 0.83, "r2SCAN_in_the_large_cell": 0.83}}], "by_fermi_level_in_HSE06": [{"fermi_level": "the valence band's top", "reaction": "Al_Zn(+1) + v_S(+2) → Al_Zn–v_S(+3)", "binding_eV": {"HSE06": -1.57}}, {"fermi_level": "mid-gap", "reaction": "Al_Zn(+1) + v_S(0) → Al_Zn–v_S(+1)", "binding_eV": {"HSE06": -0.28}}, {"fermi_level": "the conduction band's bottom", "reaction": "Al_Zn(+1) + v_S(-2) → Al_Zn–v_S(-1)", "binding_eV": {"HSE06": 0.91}}], "between_neutral_defects_in_HSE06": {"binding_eV": {"HSE06": 0.49}, "with_their_carriers_in_the_crystal": ["Al_Zn(+1)"]}}, "stable_charges_in_HSE06": [3, 1, -1], "charge_transition_levels": [{"transition": "(+3/+1)", "above_valence_band_eV": {"HSE06": 0.97, "r2SCAN": 0.54, "r2SCAN_in_the_large_cell": 0.54}, "below_conduction_band_in_HSE06_eV": 2.4}, {"transition": "(+1/-1)", "above_valence_band_eV": {"HSE06": 2.52, "r2SCAN": 1.99, "r2SCAN_in_the_large_cell": 1.99}, "below_conduction_band_in_HSE06_eV": 0.85}], "levels_of_metastable_charges_between": [{"transition": "(+3/+2)", "above_valence_band_eV": {"HSE06": 1.06, "r2SCAN": 0.57}, "below_conduction_band_in_HSE06_eV": 2.32}, {"transition": "(+2/+1)", "above_valence_band_eV": {"HSE06": 0.89, "r2SCAN": 0.52}, "below_conduction_band_in_HSE06_eV": 2.48}, {"transition": "(+1/0)", "above_valence_band_eV": {"HSE06": 2.6, "r2SCAN": 2.07}, "below_conduction_band_in_HSE06_eV": 0.78}, {"transition": "(0/-1)", "above_valence_band_eV": {"HSE06": 2.45, "r2SCAN": 1.9}, "below_conduction_band_in_HSE06_eV": 0.93}], "parts_alone": {"Al_Zn": {"stable_charges_in_HSE06": [1], "charge_transition_levels": []}, "v_S": {"stable_charges_in_HSE06": [2, 0, -1, -2], "charge_transition_levels": [{"transition": "(+2/0)", "above_valence_band_eV": {"HSE06": 1.62, "r2SCAN": 1.17, "r2SCAN_in_the_large_cell": 1.16}, "below_conduction_band_in_HSE06_eV": 1.75}, {"transition": "(0/-1)", "above_valence_band_eV": {"HSE06": 3.1, "r2SCAN": 2.51, "r2SCAN_in_the_large_cell": 2.51}, "below_conduction_band_in_HSE06_eV": 0.27}, {"transition": "(-1/-2)", "above_valence_band_eV": {"HSE06": 3.14, "r2SCAN": 2.54, "r2SCAN_in_the_large_cell": 2.55}, "below_conduction_band_in_HSE06_eV": 0.24}], "levels_of_metastable_charges_between": [{"transition": "(+2/+1)", "above_valence_band_eV": {"HSE06": 2.04, "r2SCAN": 1.58, "r2SCAN_in_the_large_cell": 1.58}, "below_conduction_band_in_HSE06_eV": 1.34}, {"transition": "(+1/0)", "above_valence_band_eV": {"HSE06": 1.2, "r2SCAN": 0.76, "r2SCAN_in_the_large_cell": 0.75}, "below_conduction_band_in_HSE06_eV": 2.17}]}}, "states": [{"method": "HSE06", "charge": 3, "stable_for_fermi_levels_eV": [0.0, 0.97], "net_spin_μB": 0, "structure": "One Al lies 0.71 Å from a 4-fold site of Zn, with 3 S at 2.18 Å. A 4-fold site of S is empty, 3.04 Å from the Al.", "energy_eV": {"HSE06": 3683.46}, "of_which_Kumagai_Oba_correction_eV": 1.08, "nearest_atoms": ["Al 0.88 0.88 -0.88", "S -0.86 1.81 -1.81", "S 1.81 1.81 0.86", "S 1.81 -0.86 -1.81", "Zn -2.57 0.79 2.56", "Zn 0.79 -2.57 2.57", "Zn -2.57 -2.57 -0.79"]}, {"method": "HSE06", "charge": 2, "stable_for_fermi_levels_eV": null, "net_spin_μB": 1, "structure": "One Al lies on a 4-fold site of Zn, with 3 S at 2.28 Å. A 4-fold site of S is empty, 2.28 Å from the Al. Its largest moments, in μB, are 0.58 on Al.", "energy_eV": {"HSE06": 3684.517}, "of_which_Kumagai_Oba_correction_eV": 0.441}, {"method": "HSE06", "charge": 1, "stable_for_fermi_levels_eV": [0.97, 2.52], "net_spin_μB": 0, "structure": "One Al lies 0.46 Å from a 4-fold site of Zn, with 3 S at 2.33 to 2.40 Å and 1 Zn at 2.80 Å. A 4-fold site of S is empty, 1.93 Å from the Al.", "energy_eV": {"HSE06": 3685.408}, "of_which_Kumagai_Oba_correction_eV": 0.084, "nearest_atoms": ["Al -0.51 0.51 0.63", "Zn 1.46 -1.47 0.58", "S -2.10 -0.48 2.02", "S 0.48 2.10 2.02", "S -1.99 1.99 -0.55", "Zn -1.01 -2.06 -2.15", "Zn 2.06 1.02 -2.16"], "next_state_found": {"method": "HSE06", "higher_by_eV": {"HSE06": 0.08}, "net_spin_μB": 0, "structure": "One Al lies 0.42 Å from a 4-fold site of Zn, with 3 S at 2.35 Å. A 4-fold site of S is empty, 1.91 Å from the Al."}}, {"method": "HSE06", "charge": 0, "stable_for_fermi_levels_eV": null, "net_spin_μB": 1, "structure": "One Al lies 0.38 Å from a 4-fold site of Zn, with 3 S at 2.31 to 2.38 Å and 1 Zn at 2.81 Å. A 4-fold site of S is empty, 2.08 Å from the Al. Of the host's other atoms, these have drawn together: Zn–Zn from 3.81 to 2.91 Å. Its largest moments, in μB, are 0.22 on Al, 0.17 on Zn and 0.17 on Zn.", "energy_eV": {"HSE06": 3688.006}, "of_which_Kumagai_Oba_correction_eV": 0}, {"method": "HSE06", "charge": -1, "stable_for_fermi_levels_eV": [2.52, 3.37], "net_spin_μB": 0, "structure": "One Al lies 0.42 Å from a 4-fold site of Zn, with 3 S at 2.32 to 2.43 Å and 1 Zn at 2.51 Å. A 4-fold site of S is empty, 2.17 Å from the Al. Of the host's other atoms, these have drawn together: Zn–Zn from 3.81 to 2.50 Å.", "energy_eV": {"HSE06": 3690.454}, "of_which_Kumagai_Oba_correction_eV": 0.187, "nearest_atoms": ["Al 0.54 0.54 -0.77", "Zn -1.23 -1.23 -0.61", "Zn 0.28 -1.48 2.15", "Zn -1.49 0.29 2.15", "S -0.50 2.20 -2.01", "S 2.20 -0.50 -2.01", "S 1.94 1.94 0.63"]}, {"method": "HSE06", "charge": -2, "stable_for_fermi_levels_eV": null, "net_spin_μB": 1, "structure": "One Al lies between the sites, with 3 Zn at 2.46 to 2.61 Å and 3 S at 2.62 to 2.82 Å. A 4-fold site of S is empty, 1.26 Å from the Al. A 4-fold site of Zn is empty, 1.10 Å from the Al. The two empty sites are 2.33 Å apart. Its largest moments, in μB, are 0.26 on Al, 0.19 on Zn and 0.19 on Zn.", "energy_eV": {"HSE06": 3694.328}, "of_which_Kumagai_Oba_correction_eV": 0.666}], "search": {"charges_tried": [-3, -2, -1, 0, 1, 2, 3, 4, 5], "r2SCAN_relaxations_in_the_small_cell": 346, "r2SCAN_relaxations_in_the_main_cell": 57, "HSE06_relaxations": 18}, "host_crystal": {"lattice": "relaxed in r²SCAN", "primitive_cell_Å": ["2.6945 -2.6945 0.0000", "-2.6945 0.0000 -2.6945", "2.6945 2.6945 0.0000"], "atoms_Å": ["Zn 0.0000 0.0000 0.0000", "S 1.3472 -1.3472 -1.3472"], "static_permittivity_in_r2SCAN_xx_yy_zz": [8.5, 8.5, 8.5], "supercells": {"small": {"atoms": 64, "nearest_image_Å": 10.8}, "main": {"atoms": 216, "nearest_image_Å": 16.2, "matrix": [[-3, 0, 3], [-3, 0, -3], [-3, -6, -3]], "k_point": [0.23, -0.23, -0.25]}, "large": {"atoms": 512, "nearest_image_Å": 21.6}}}, "run_times": ["search of many r²SCAN relaxations, four at a time, in the small cell, 14 runs (63 to 64 atoms): 349 to 1,342 s each on 16 vCPUs (AMD EPYC).", "r²SCAN relaxation, in the main cell, 59 runs: 4 to 20 s each on one H100.", "HSE06 band edges, in the primitive cell (2 atoms): 10 s on 32 vCPUs (AMD EPYC).", "r²SCAN band edges, in the primitive cell, 2 runs (2 atoms): 5 to 21 s each on 32 vCPUs (AMD EPYC).", "HSE06 relaxation, in the main cell, 19 runs: 10 to 39 s each on one H100.", "r²SCAN relaxation, in the large cell, 4 runs: 10 to 20 s each on one H100."]}